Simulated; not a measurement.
{"formula": "Y5Ag", "space_group": "P4/mmm", "property": "relaxed structure and formation energy", "method": {"name": "r²SCAN", "program": "dft", "known_error": "On alloys and other crystals with few anions or none in our tests, it missed measured formation enthalpies by 0.05 eV per atom and volumes by 1.5% on average. Its competing phases and elements may have used any of our builds. Put on one zero, their energies agreed within 0.13 meV per atom in nine of ten, but about one magnetic run in fifty ended in another state."}, "notes": ["A learned potential took the relaxation's first steps, and DFT finished it. No distortion of lower symmetry was looked for, except any that an order of spins or orbitals brings, so the crystal may be unstable against one.", "The hull is built from a list of measured and predicted phases of these elements, in the same method. Most of those were relaxed by a learned potential and then loosely by DFT, which in a few left the potential's cell as it was.", "In our tests the cohesive energies of 22 transition metals missed by 0.4 eV per atom on average, and a compound carries its elements' errors in proportion.", "The states at the Fermi level are averaged over about 0.1 eV.", "A label such as Y1 counts that element's sites, in the structure's order.", "The formation energy is relative to hcp Y (ferromagnetic in r²SCAN, unlike the real metal; the moments lower that metal by about 40 meV per Y atom) and fcc Ag.", "Our list of phases has no other structure of this formula, so none was compared.", "r²SCAN can give a metal moments that are too large, or that the real one lacks, and can choose the wrong order."], "structure": {"cell": {"a": 3.674, "c": 13.487}, "sites": [["Y", "1a", 0, 0, 0], ["Y", "2g", 0, 0, 0.3668], ["Y", "2h", 0.5, 0.5, 0.1861], ["Ag", "1d", 0.5, 0.5, 0.5]], "relaxed_in": "r²SCAN", "before_relaxation": {"source": "a calculated one from the Alexandria database", "space_group": "P4/mmm", "cell": {"a": 3.57, "c": 14.039}, "sites": [["Y", "1a", 0, 0, 0], ["Y", "2g", 0, 0, 0.3642], ["Y", "2h", 0.5, 0.5, 0.1803], ["Ag", "1d", 0.5, 0.5, 0.5]]}}, "values": {"formation_energy_eV_per_atom": -0.062, "energy_above_hull_meV_per_atom": 49, "cohesive_energy_eV_per_atom": 3.97, "band_gap_eV": 0.0, "states_at_fermi_level_per_eV_per_atom": 0.97, "unenhanced_sommerfeld_coefficient_mJ_per_K2_per_mol_of_atoms": 2.28, "density_g_per_cm3": 5.04, "volume_Å3_per_atom": 30.34, "magnetic_order": "ferrimagnetic", "kind_of_order_is_decided_in_this_method": true, "net_moment_μB_per_formula_unit": 0.68, "dimensions_of_bonding": 3, "is_polar": false, "nearest_neighbours_Å": {"Y–Ag": 3.16, "Y–Y": 3.56}, "neighbours": {"Y1": "12 Y (8 at 3.61 and 4 at 3.67 Å) [cuboctahedron]", "Y2": "4 Ag at 3.16 Å and 9 Y (4 at 3.56, 1 at 3.59 and 4 at 3.67 Å)", "Y3": "12 Y (4 at 3.56, 4 at 3.61 and 4 at 3.67 Å) [cuboctahedron]", "Ag": "8 Y at 3.16 Å and 4 Ag at 3.67 Å"}, "lowest_mixture_of_other_formulas": [{"formula": "Y2Ag", "space_group": "Pnma", "share_of_atoms": 0.5, "formation_energy_eV_per_atom": -0.221, "structure_is_by_analogy": true}, {"formula": "Y", "share_of_atoms": 0.5}], "energy_above_that_mixture_meV_per_atom": 49}, "run_times": {"relaxation_and_ground_state": ["The learned potential PET-MAD, first guess at the structure, which DFT may not use (6 atoms): 12 s on 4 vCPUs (AMD EPYC).", "r²SCAN single point, 8 runs: from 9 s (6 atoms, 256 k-points, light settings) to 46 s (12 atoms, 128 k-points, spin-polarised, light settings) on 4 vCPUs, summing to 3.6 min.", "r²SCAN single point, 3 runs (12 atoms, 128 k-points, spin-polarised, light settings): 17 to 23 s each on 16 vCPUs (AMD EPYC), summing to 58 s.", "r²SCAN relaxation (6 atoms, 256 k-points, spin-polarised, 9 steps): 25 s on 16 vCPUs (AMD EPYC).", "r²SCAN single point, 3 runs (12 atoms, 128 k-points, spin-polarised, light settings): 43 to 51 s each on 4 vCPUs (AMD EPYC), summing to 2.3 min.", "r²SCAN single point with band energies (6 atoms, 484 k-points, bands at 141 k-points, spin-polarised): 15 s on 16 vCPUs (AMD EPYC).", "Together these used 51 vCPU-minutes."]}}